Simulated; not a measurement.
{"formula": "Y3Au2", "space_group": "P4/mbm", "property": "Bader charges", "method": {"name": "r²SCAN, with Bader's analysis of the density", "program": "our DFT code", "known_error": "In our tests on over 100 crystals, our DFT code's and VASP's mean charges of an element differed by 0.01 e in the median, and by about 0.3 e at most, in perchlorates, where our DFT code's match a calculation with all the electrons."}, "notes": ["Sites are numbered by element in the order of the structure's list, and are given only where an element's atoms differ by 0.05 e or more.", "A Bader charge is not an oxidation state: in a salt it's usually smaller, and in an alloy it also counts how the atoms share the space.", "Our own script averages the atoms' charges, and gives any maximum of the density on a bond between two like atoms of a non-metal or metalloid to those atoms.", "Electrons between the atoms, as in an electride, count as an atom's unless the density has a maximum there.", "The values leave out spin–orbit coupling."], "values": {"mean_charges_e": {"Y": 1.42, "Au": -2.13}, "charges_of_unlike_sites_e": {"Y1": 1.03, "Y2": 1.62}, "mean_basin_volumes_Å3": {"Y": 19.1, "Au": 34.4}}, "structure": {"cell": {"a": 8.122, "c": 3.829}, "sites": [["Y", "2a", 0, 0, 0], ["Y", "4h", 0.1613, 0.6613, 0.5], ["Au", "4g", 0.3656, 0.8656, 0]], "relaxed_in": "r²SCAN", "starting_structure": "a measured one from the Crystallography Open Database"}, "ground_state": {"method": "r²SCAN", "program": "our DFT code", "energy_above_hull_meV_per_atom": 48, "magnetic_order": "none"}, "run_times": {"this_property": ["Our DFT code, r²SCAN single point with Bader charges (10 atoms, 350 k-points): 19 s on 4 vCPUs (AMD EPYC)."]}}